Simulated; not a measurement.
{"formula": "LiCu3O2", "space_group": "Ibam", "property": "spin–orbit splittings at the band edges", "method": {"name": "r²SCAN with spin–orbit coupling", "program": "dft", "known_error": "In our tests on 11 semiconductors with no atom heavier than tellurium, r²SCAN's split-off energies were typically 5% under the measured ones (in Carrier and Wei, arXiv:cond-mat/0403409), while its gaps are usually too narrow, and its spin splittings have had only one test against measurement (Sakano et al., arXiv:1205.3005)."}, "notes": ["The bands, and so the gap, were made self-consistent with spin–orbit coupling, with no atom moved.", "The crystal has an inversion, which with time reversal keeps every level twofold, so no band's spins are split.", "The remaining notes are on the crystal's structure and ground state.", "r²SCAN binds monovalent Cu in oxides too weakly against divalent Cu and the metal, by about 0.1 eV for each Cu atom in our test against measurement. So it makes Cu₂O unstable against CuO and Cu, though the real one is stable.", "r²SCAN puts Cu's and Ag's filled d levels too high, so such a compound's gap is typically 0.8 to 1.5 eV too narrow, and can close."], "structure": {"cell": {"a": 5.575, "b": 9.06, "c": 5.198}, "sites": [["Li", "4a", 0, 0, 0.25], ["Cu", "4d", 0.5, 0, 0], ["Cu", "8e", 0.25, 0.25, 0.25], ["O", "8j", 0.2067, 0.1047, 0]], "relaxed_in": "r²SCAN", "starting_structure": "a calculated one, made by putting other elements into a structure from the Materials Project or the Crystallography Open Database and relaxing it with the learned potential PET-OMat"}, "values": {"r²SCAN_gap_without_the_coupling_eV": 0.94, "r²SCAN_gap_with_the_coupling_eV": 0.92, "valence_top_at": "Γ", "conduction_bottom_at": "Γ", "valence_spin_splitting_meV": 0, "valence_spin_splitting_coefficient_α_eV_Å": 0, "conduction_spin_splitting_meV": 0, "conduction_spin_splitting_coefficient_α_eV_Å": 0}, "ground_state": {"method": "r²SCAN", "program": "dft", "energy_above_hull_meV_per_atom": 13, "magnetic_order": "none"}, "notes_on_the_results": {"notes": ["Without the coupling, neither edge is a threefold level that lies clear of the other bands, so no split-off energy is given."]}, "run_times": {"this_property": ["r²SCAN+SOC single point with band energies (12 atoms, 128 k-points, with a search for the band edges over many further k-points): 14 s on 16 vCPUs (Intel Xeon)."]}}